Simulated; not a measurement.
{"formula": "C16H13NO", "space_group": "P-1", "property": "refractive index and optical absorption", "method": {"name": "r²SCAN+rVV10 by independent particles, moved to HSE06's gap, without excitons, local fields, phonons or spin–orbit coupling", "program": "dft", "known_error": "In our tests on three crystals of molecules or rare-gas atoms the refractive index was 6 to 9% too high, partly because their relaxed cells are denser than the measured ones."}, "notes": ["Local fields, which are strong in a molecule or a molecular ion, would lower the index most along its bonds, and can halve the birefringence, though they hardly changed a carbonate's.", "The onsets rest on HSE06's gap, which is too narrow in such crystals, and leave out excitons, which lower a real edge and so take back much of that error, or reverse it. In our two tests, that gap lay 0.3 and 0.4 eV above the measured edge of absorption.", "Coordinates of k are in the reciprocal axes of the conventional cell."], "caution": "The crystal's structure or ground state is in some doubt; see the notes after the results.", "structure": {"cell": {"a": 7.853, "b": 9.198, "c": 9.512, "alpha": 60.85, "beta": 79.52, "gamma": 69.4}, "sites": [["C", "2i", -0.0028, 0.2652, 0.4426], ["C", "2i", 0.0389, 0.7873, 0.6611], ["C", "2i", 0.0452, 0.2525, 0.1894], ["C", "2i", 0.0969, 0.7754, 0.3973], ["C", "2i", 0.1208, 0.3603, 0.3908], ["C", "2i", 0.1724, 0.3444, 0.1384], ["C", "2i", 0.206, 0.4002, 0.2416], ["C", "2i", 0.2416, 0.0207, 0.9923], ["C", "2i", 0.2649, 0.3912, 0.9845], ["C", "2i", 0.2672, 0.8842, 0.9567], ["C", "2i", 0.2967, 0.1653, 0.8817], ["C", "2i", 0.305, 0.3219, 0.8806], ["C", "2i", 0.3504, 0.8882, 0.813], ["C", "2i", 0.3805, 0.1658, 0.7369], ["C", "2i", 0.3973, 0.412, 0.7259], ["C", "2i", 0.4096, 0.03, 0.7014], ["H", "2i", 0.0002, 0.1699, 0.6983], ["H", "2i", 0.0067, 0.2183, 0.1085], ["H", "2i", 0.1373, 0.858, 0.6244], ["H", "2i", 0.1699, 0.868, 0.3686], ["H", "2i", 0.1507, 0.4023, 0.4696], ["H", "2i", 0.1962, 0.6574, 0.3961], ["H", "2i", 0.1815, 0.0108, 0.1067], ["H", "2i", 0.2234, 0.7726, 0.0441], ["H", "2i", 0.3045, 0.4707, 0.206], ["H", "2i", 0.3167, 0.5011, 0.9441], ["H", "2i", 0.373, 0.7795, 0.7881], ["H", "2i", 0.479, 0.0338, 0.5909], ["H", "2i", 0.4889, 0.3533, 0.5311], ["O", "2i", 0.436, 0.5487, 0.6756], ["N", "2i", 0.4331, 0.3156, 0.6454]], "relaxed_in": "r²SCAN+rVV10", "starting_structure": "a measured one from the Crystallography Open Database"}, "values": {"refractive_index_at_long_wavelengths": 1.95, "electronic_permittivity": 3.81, "refractive_index_at_589_nm": 2.13, "refractive_index_at_589_nm_by_polarisation": {"at 39° from a": 1.6, "at 32° from b": 2.08, "at 23° from c": 2.59}, "birefringence_at_long_wavelengths": 0.681, "birefringence_at_589_nm": 0.995, "abbe_number": null, "onset_of_direct_absorption_at_1_per_μm_eV": 2.64, "onset_above_band_gap_eV": 0.17, "onset_of_direct_absorption_at_10_per_μm_eV": 2.68, "direct_absorption_at_589_nm_per_μm": 0, "efficiency_of_an_ideal_solar_cell_0.5_μm_thick_by_direct_absorption_percent": 9.1}, "ground_state": {"method": "r²SCAN+rVV10", "program": "dft", "energy_above_hull_meV_per_atom": 160, "magnetic_order": "none"}, "notes_on_the_results": {"notes": ["Every transition is moved up by 0.64 eV, which makes the least direct gap 2.64 eV, as in HSE06. The band gap in HSE06 is 2.48 eV, and without phonons nothing is absorbed between the two.", "The transition across r²SCAN+rVV10's least direct gap, at a point near k = (0.31, 0.19, 0.05), is weak: its Kane energy 2|p|²/m is 0.10 eV, as a mean over polarisations. The first transition at that point whose mean Kane energy is 1 eV or more lies 0.34 eV higher. But absorption is strong just above that gap, so the transition across the least direct gap doesn't describe the edge.", "Some polarisation reaches 1 per μm at 2.64 eV, and at 3.91 eV all of them do, a spread of 1.27 eV. The first polarisation lies at 37° from c and the last at 20° from a, 68° apart.", "Up to 10 eV, the mean ε₂, smoothed by 0.1 eV, has 5 peaks, of which the lowest in energy and the most prominent are 3.4 at 3.0 eV, 1.5 at 4.0 eV, 2.9 at 4.9 eV and 3.7 at 5.9 eV.", "The mean index rises by 0.3198 from 656 to 486 nm, for an Abbe number of 3.5, which doesn't count, since the crystal absorbs at or near those wavelengths.", "Sunlight (AM1.5G) offers 6.5 mA/cm² above the band gap of 2.48 eV, of which a film 500 nm thick on a mirror, with no reflection at its front, absorbs 4.6 by direct transitions. With only the radiative loss of a perfect absorber with that gap, a film's efficiency would be 9.1%.", "The remaining notes are on the crystal's structure and ground state.", "Its volume ends 6% smaller than in the measured structure from which it began. The calculation leaves out thermal and zero-point expansion.", "In our tests on crystals of molecules, so narrow a gap in r²SCAN+rVV10 was typically 25 to 40% narrower than HSE06's, which may itself be too narrow."]}, "run_times": {"this_property": ["HSE06 single point with band energies (62 atoms, 3×3×3 k-mesh, bands at 8 k-points): 28 s on 32 vCPUs (AMD EPYC).", "r²SCAN+rVV10 single point with independent-particle optics (62 atoms, 36 k-points, 230 bands, k·p interpolation between the k-points): 36 s on 16 vCPUs (AMD EPYC).", "r²SCAN+rVV10 single point with independent-particle optics (62 atoms, 36 k-points, 1 k-point for the optics, 79 empty bands): 28 s on 16 vCPUs (AMD EPYC).", "Together these used 32 vCPU-minutes."]}}